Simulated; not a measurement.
{"material": "Ti₃AlC₂ on CdTe(001)", "family": "metallic compounds on III–V and II–VI semiconductors", "design": {"semiconductor": "CdTe", "face": "(001)", "contact": "Ti3AlC2"}, "name": "Ti₃AlC₂ on CdTe(001)", "semiconductor": "CdTe", "semiconductor_face": "(001)", "contact": "Ti3AlC2", "contact_structure": "MAX phase", "contact_space_group": "P6_3/mmc", "spin": "none, so any magnetic order is left out", "terminating_element": null, "segregated_element": null, "method": "Periodic cells of alternating semiconductor and contact, each with two interfaces and its own orientation of the contact, which takes the strain. The learned potential PET-MAD chose each cell's endings and arrangement. Our DFT code then relaxed all but the semiconductor's middle in r²SCAN (PAW, 480 eV). A barrier joins r²SCAN's Fermi level to the bulk's HSE06 band edges through the electrostatic potential in that middle, with spin–orbit coupling in the valence edge. It and the interface energy are means of the cell's two interfaces. The interface energy is against the bulk semiconductor and the strained contact, whose strain energy is the learned potential's, at the chemical potentials given, which are in the middle of any range that is left free, and against the pure element for any added atoms. That with no reservoir has each cell at the potentials that favour it least, of those that the two crystals allow. A relaxation has settled once its forces are under 0.12 eV/Å and the next step promises under 0.03 eV, or once they are under 0.35 eV/Å and two steps have gained under 0.03 eV.", "check_against_measurements": {"summary": "This method failed its comparison with measurements on such contacts. Against 47 published barriers of cleanly laid contacts on III–V crystals, nearly all pure metals and two on an antimony-covered face, it was 0.30 eV off (root mean square), and 0.19 eV too low on average. The difference between two contacts on one crystal was 0.22 eV off, which is worse than the 0.17 eV of predicting none, though the difference between two semiconductors under one metal did beat that. These compounds, the ordered alloys and interface energies are unchecked. So these values are this method's, and aren't known to be a real contact's.", "properties": {}}, "notes": ["every interface is clean and at 0 K; the search lets the outer 3 to 4 Å of each crystal mix, which for a reactive metal can take up most or all of the contact, as that may be only 11 Å thick", "the search is short and can miss the lowest arrangement, and the barriers have no image lowering or band bending", "the k-mesh is shifted to leave out the zone's centre, so states at a band's very edge aren't sampled; a negative barrier means that the Fermi level lies in the band, and its size is rough", "VASP supplied the band edges' small steps from the k-mesh to the true extrema, and the spin–orbit shift", "the comparison with measurements above has no II–VI crystal; in a separate one, electron barriers on ZnS, ZnTe and CdTe were nearly 0.4 eV too low"], "caution": "Some of these results are doubtful; see the notes after them.", "electron_barrier_eV": 0.23, "hole_barrier_eV": 1.01, "hse06_band_gap_eV": 1.24, "interface_energy_J_per_m2": -1.0, "interface_energy_with_no_reservoir_J_per_m2": 1.0, "values_are": "means over the cells", "cells_without_a_result": 0, "barrier_standard_error_eV": 0.14, "barrier_standard_error_is": "from the 0.14 eV by which such a contact's cells usually scatter", "chemical_potentials_against_the_elements_eV": {"Cd": -0.57, "Te": -0.57, "Ti": -0.62, "Al": -1.86, "C": -0.93}, "cells": [{"contact_face": "(0001)", "contact_strains_percent": [6.9, 2.9], "area_angstrom2": 107.6, "formula": "C48Al12Cd34Te42Ti72", "electron_barrier_eV": 0.23, "hole_barrier_eV": 1.01, "interface_energy_J_per_m2": -1.0, "rough_electron_barriers_at_the_semiconductors_upper_and_lower_faces_from_the_field_in_its_middle_eV": [0.12, 0.34], "k_mesh": [4, 2, 1], "largest_force_eV_per_angstrom": 0.077, "relaxation_settled": true, "thickest_mixed_layer_angstrom": 0.0, "contact_atoms": 132, "contact_atoms_over_3.6_angstrom_from_the_semiconductors": 97, "structure_from_the_learned_potential": {"lattice_angstrom": [[4.639, 4.639, 0.0], [-13.917, 9.278, 0.0], [0.437, -2.034, 41.116]], "species": ["Ti", "Ti", "Ti", "Ti", "Ti", "Ti", "Ti", "Ti", "Ti", "Ti", "Ti", "Ti", "C", "C", "C", "C", "C", "C", "C", "C", "C", "C", "C", "C", "Ti", "Ti", "Ti", "Ti", "Ti", "Ti", "Ti", "Ti", "Ti", "Ti", "Ti", "Ti", "Te", "Te", "Te", "Te", "Te", "Te", "Cd", "Cd", "Cd", "Cd", "Te", "Te", "Te", "Te", "Te", "Cd", "Cd", "Cd", "Cd", "Cd", "Te", "Te", "Te", "Te", "Te", "Cd", "Cd", "Cd", "Cd", "Cd", "Te", "Te", "Te", "Te", "Te", "Cd", "Cd", "Cd", "Cd", "Cd", "Te", "Te", "Te", "Te", "Te", "Cd", "Cd", "Cd", "Cd", "Cd", "Te", "Te", "Te", "Te", "Te", "Cd", "Cd", "Cd", "Cd", "Cd", "Te", "Te", "Te", "Te", "Te", "Cd", "Cd", "Cd", "Cd", "Cd", "Te", "Te", "Te", "Te", "Te", "Te", "Ti", "Ti", "Ti", "Ti", "Ti", "Ti", "Ti", "Ti", "Ti", "Ti", "Ti", "Ti", "C", "C", "C", "C", "C", "C", "C", "C", "C", "C", "C", "C", "Ti", "Ti", "Ti", "Ti", "Ti", "Ti", "Ti", "Ti", "Ti", "Ti", "Ti", "Ti", "C", "C", "C", "C", "C", "C", "C", "C", "C", "C", "C", "C", "Ti", "Ti", "Ti", "Ti", "Ti", "Ti", "Ti", "Ti", "Ti", "Ti", "Ti", "Ti", "Al", "Al", "Al", "Al", "Al", "Al", "Al", "Al", "Al", "Al", "Al", "Al", "Ti", "Ti", "Ti", "Ti", "Ti", "Ti", "Ti", "Ti", "Ti", "Ti", "Ti", "Ti", "C", "C", "C", "C", "C", "C", "C", "C", "C", "C", "C", "C"], "cartesian_positions_angstrom": [[-8.426, 5.711, -16.167], [-6.096, 8.035, -16.16], [-5.311, 4.921, -16.156], [-9.218, 8.823, -16.132], [-6.883, 11.162, -16.135], [-2.252, 4.168, -16.127], [0.857, 3.396, -16.121], [-1.458, 1.091, -16.124], [0.086, 6.511, -16.118], [-3.007, 7.254, -16.123], [-9.961, 11.908, -16.092], [-12.279, 9.586, -16.096], [-6.613, 6.22, -14.927], [2.66, 3.929, -14.888], [-7.387, 9.316, -14.876], [-9.705, 7.016, -14.86], [-0.43, 4.674, -14.837], [-2.75, 2.385, -14.812], [-1.2, 7.768, -14.817], [-3.528, 5.452, -14.808], [-4.296, 8.529, -14.793], [0.346, 1.607, -14.81], [-8.165, 12.424, -14.775], [-10.477, 10.116, -14.769], [-7.912, 7.511, -13.94], [-5.605, 9.874, -13.932], [-2.464, 9.093, -13.932], [-4.874, 6.702, -13.911], [1.384, 5.214, -13.883], [-0.985, 2.915, -13.857], [-1.688, 5.921, -13.837], [-8.613, 10.57, -13.818], [-11.786, 11.428, -13.803], [-9.468, 13.743, -13.806], [-4.051, 3.678, -13.76], [-11.0, 8.3, -13.737], [-5.808, 5.264, -11.701], [-8.922, 8.623, -11.716], [-6.613, 10.872, -11.64], [-2.085, 4.147, -11.615], [2.468, 4.164, -11.613], [-12.391, 9.784, -11.697], [0.105, 6.446, -11.379], [-0.302, 0.14, -9.44], [-9.237, 9.195, -8.871], [-4.6, 4.756, -8.929], [0.016, 6.736, -8.442], [-0.071, 2.624, -8.315], [-9.283, 11.723, -7.938], [-4.591, 7.348, -8.251], [-9.183, 6.606, -8.16], [-6.743, 11.597, -6.478], [-2.342, 6.95, -6.598], [-6.849, 6.959, -6.559], [2.07, 2.31, -6.527], [-2.288, 2.302, -6.604], [-11.598, 9.278, -4.92], [-2.32, 9.278, -4.92], [-6.959, 9.278, -4.92], [2.32, 4.639, -4.92], [-2.32, 4.639, -4.92], [-4.639, 9.278, -3.28], [0.0, 4.639, -3.28], [-4.639, 4.639, -3.28], [-9.278, 9.278, -3.28], [0.0, 0.0, -3.28], [-9.278, 6.959, -1.64], [0.0, 6.959, -1.64], [-4.639, 6.959, -1.64], [-9.278, 11.598, -1.64], [0.0, 2.32, -1.64], [-2.32, 6.959, 0.0], [2.32, 2.32, 0.0], [-2.32, 2.32, 0.0], [-6.959, 6.959, 0.0], [-6.959, 11.598, 0.0], [-2.32, 9.278, 1.64], [2.32, 4.639, 1.64], [-2.32, 4.639, 1.64], [-6.959, 9.278, 1.64], [-11.598, 9.278, 1.64], [0.0, 4.639, 3.28], [-9.278, 9.278, 3.28], [0.0, 0.0, 3.28], [-4.639, 4.639, 3.28], [-4.639, 9.278, 3.28], [0.0, 6.959, 4.92], [-9.278, 11.598, 4.92], [0.0, 2.32, 4.92], [-4.639, 6.959, 4.92], [-9.278, 6.959, 4.92], [2.325, 2.332, 6.551], [-6.928, 6.845, 6.584], [-6.939, 11.621, 6.548], [-2.298, 2.207, 6.544], [-2.311, 7.182, 6.509], [-12.0, 9.301, 8.102], [-2.415, 4.678, 7.966], [-2.66, 9.29, 8.3], [-6.717, 9.246, 8.301], [2.425, 4.618, 8.388], [-9.382, 9.234, 8.681], [-4.803, 4.736, 9.399], [-0.138, 4.82, 9.483], [3.093, 4.353, 11.212], [-6.325, 9.093, 11.192], [-0.125, 7.172, 11.369], [-8.506, 6.569, 11.414], [-4.043, 6.674, 11.418], [0.007, 2.644, 11.453], [-7.407, 12.372, 11.496], [-9.802, 10.133, 11.518], [-8.256, 8.596, 13.554], [-5.923, 10.927, 13.559], [-2.055, 7.016, 13.582], [-4.359, 4.732, 13.595], [-9.017, 11.715, 13.646], [-11.343, 9.352, 13.661], [1.805, 3.184, 13.672], [-1.207, 3.892, 13.69], [-0.518, 0.877, 13.697], [1.051, 6.267, 13.683], [-5.156, 7.818, 13.671], [-7.507, 5.539, 13.676], [-6.162, 4.186, 14.543], [-3.062, 3.432, 14.592], [-7.731, 10.401, 14.596], [-10.042, 8.076, 14.596], [-0.758, 5.738, 14.607], [-6.957, 7.305, 14.617], [-4.634, 9.624, 14.618], [-10.836, 11.18, 14.662], [2.331, 4.976, 14.674], [-13.15, 8.869, 14.673], [-3.848, 6.512, 14.666], [0.015, 2.666, 14.741], [-2.572, 5.234, 15.904], [-6.451, 9.117, 15.89], [-0.254, 7.56, 15.908], [-9.523, 9.882, 15.918], [-3.335, 8.318, 15.898], [-5.654, 5.998, 15.899], [-8.769, 6.798, 15.904], [-7.212, 12.19, 15.924], [3.608, 3.696, 15.949], [1.298, 1.378, 15.952], [0.536, 4.472, 15.951], [-1.805, 2.139, 15.954], [-11.329, 9.361, 17.185], [-8.244, 8.594, 17.161], [-9.011, 11.681, 17.184], [-5.924, 10.913, 17.162], [-7.471, 5.499, 17.153], [-4.381, 4.722, 17.164], [-1.289, 3.958, 17.197], [-5.153, 7.82, 17.156], [-2.056, 7.048, 17.163], [1.03, 6.279, 17.194], [-0.512, 0.86, 17.215], [1.812, 3.183, 17.217], [-10.043, 8.072, 18.192], [-6.952, 7.3, 18.173], [-7.724, 10.39, 18.194], [-4.634, 9.617, 18.175], [-6.188, 4.212, 18.183], [-3.095, 3.443, 18.204], [0.001, 2.666, 18.224], [-3.867, 6.531, 18.183], [-0.777, 5.76, 18.201], [2.322, 4.986, 18.232], [-13.132, 8.843, 18.214], [-10.812, 11.16, 18.215], [-7.2, 12.187, 20.462], [-8.753, 6.784, 20.448], [-9.521, 9.87, 20.462], [-6.438, 9.099, 20.45], [-3.349, 8.331, 20.443], [-0.257, 7.556, 20.452], [-1.792, 2.153, 20.465], [-5.67, 6.014, 20.444], [-2.573, 5.239, 20.45], [0.512, 4.459, 20.464], [3.632, 3.672, 20.47], [1.308, 1.362, 20.47], [-10.048, 8.078, 22.722], [-6.96, 7.301, 22.71], [-7.733, 10.394, 22.722], [-4.639, 9.62, 22.704], [-6.183, 4.2, 22.697], [-3.084, 3.431, 22.704], [0.007, 2.658, 22.719], [-3.862, 6.519, 22.695], [-0.775, 5.742, 22.704], [2.327, 4.971, 22.706], [-13.134, 8.841, 22.724], [-10.816, 11.162, 22.726], [-11.333, 9.357, 23.752], [-8.248, 8.594, 23.744], [-9.011, 11.682, 23.753], [-5.931, 10.914, 23.743], [-7.478, 5.496, 23.716], [-4.374, 4.714, 23.72], [-1.287, 3.943, 23.741], [-5.154, 7.815, 23.723], [-2.06, 7.028, 23.722], [1.036, 6.26, 23.727], [-0.513, 0.854, 23.735], [1.808, 3.177, 23.737]]}, "structure_relaxed_in_r2scan": {"lattice_angstrom": [[4.639, 4.639, 0.0], [-13.917, 9.278, 0.0], [0.428, -2.009, 41.139]], "species": ["Ti", "Ti", "Ti", "Ti", "Ti", "Ti", "Ti", "Ti", "Ti", "Ti", "Ti", "Ti", "C", "C", "C", "C", "C", "C", "C", "C", "C", "C", "C", "C", "Ti", "Ti", "Ti", "Ti", "Ti", "Ti", "Ti", "Ti", "Ti", "Ti", "Ti", "Ti", "Te", "Te", "Te", "Te", "Te", "Te", "Cd", "Cd", "Cd", "Cd", "Te", "Te", "Te", "Te", "Te", "Cd", "Cd", "Cd", "Cd", "Cd", "Te", "Te", "Te", "Te", "Te", "Cd", "Cd", "Cd", "Cd", "Cd", "Te", "Te", "Te", "Te", "Te", "Cd", "Cd", "Cd", "Cd", "Cd", "Te", "Te", "Te", "Te", "Te", "Cd", "Cd", "Cd", "Cd", "Cd", "Te", "Te", "Te", "Te", "Te", "Cd", "Cd", "Cd", "Cd", "Cd", "Te", "Te", "Te", "Te", "Te", "Cd", "Cd", "Cd", "Cd", "Cd", "Te", "Te", "Te", "Te", "Te", "Te", "Ti", "Ti", "Ti", "Ti", "Ti", "Ti", "Ti", "Ti", "Ti", "Ti", "Ti", "Ti", "C", "C", "C", "C", "C", "C", "C", "C", "C", "C", "C", "C", "Ti", "Ti", "Ti", "Ti", "Ti", "Ti", "Ti", "Ti", "Ti", "Ti", "Ti", "Ti", "C", "C", "C", "C", "C", "C", "C", "C", "C", "C", "C", "C", "Ti", "Ti", "Ti", "Ti", "Ti", "Ti", "Ti", "Ti", "Ti", "Ti", "Ti", "Ti", "Al", "Al", "Al", "Al", "Al", "Al", "Al", "Al", "Al", "Al", "Al", "Al", "Ti", "Ti", "Ti", "Ti", "Ti", "Ti", "Ti", "Ti", "Ti", "Ti", "Ti", "Ti", "C", "C", "C", "C", "C", "C", "C", "C", "C", "C", "C", "C"], "cartesian_positions_angstrom": [[-8.41, 5.711, -16.154], [-6.101, 8.01, -16.151], [-5.305, 4.906, -16.161], [-9.205, 8.807, -16.105], [-6.874, 11.147, -16.12], [-2.248, 4.149, -16.125], [0.863, 3.378, -16.115], [-1.45, 1.067, -16.125], [0.092, 6.492, -16.123], [-2.992, 7.225, -16.143], [-9.951, 11.889, -16.084], [-12.265, 9.571, -16.085], [-6.593, 6.188, -14.937], [2.653, 3.918, -14.876], [-7.385, 9.295, -14.832], [-9.684, 6.999, -14.821], [-0.438, 4.652, -14.82], [-2.738, 2.36, -14.816], [-1.19, 7.753, -14.826], [-3.522, 5.437, -14.829], [-4.272, 8.499, -14.805], [0.356, 1.587, -14.817], [-8.152, 12.414, -14.795], [-10.468, 10.1, -14.786], [-7.871, 7.463, -13.861], [-5.582, 9.845, -13.915], [-2.46, 9.063, -13.941], [-4.853, 6.698, -13.926], [1.38, 5.2, -13.882], [-0.988, 2.889, -13.838], [-1.702, 5.918, -13.841], [-8.607, 10.572, -13.792], [-11.776, 11.401, -13.818], [-9.453, 13.726, -13.826], [-4.039, 3.667, -13.791], [-10.997, 8.282, -13.721], [-6.066, 5.546, -11.729], [-8.974, 8.73, -11.762], [-6.578, 10.864, -11.695], [-2.145, 4.162, -11.628], [2.52, 4.122, -11.676], [-12.458, 9.79, -11.714], [0.022, 6.524, -11.432], [-0.307, 0.125, -9.424], [-9.223, 9.197, -8.954], [-4.633, 4.789, -9.14], [-0.013, 6.789, -8.44], [-0.085, 2.619, -8.298], [-9.284, 11.704, -7.927], [-4.584, 7.341, -8.267], [-9.179, 6.621, -8.172], [-6.732, 11.598, -6.486], [-2.36, 6.952, -6.602], [-6.84, 6.956, -6.575], [2.067, 2.308, -6.533], [-2.32, 2.315, -6.618], [-11.598, 9.278, -4.92], [-2.32, 9.278, -4.92], [-6.959, 9.278, -4.92], [2.32, 4.639, -4.92], [-2.32, 4.639, -4.92], [-4.639, 9.278, -3.28], [0.0, 4.639, -3.28], [-4.639, 4.639, -3.28], [-9.278, 9.278, -3.28], [0.0, 0.0, -3.28], [-9.278, 6.959, -1.64], [0.0, 6.959, -1.64], [-4.639, 6.959, -1.64], [-9.278, 11.598, -1.64], [0.0, 2.32, -1.64], [-2.32, 6.959, 0.0], [2.32, 2.32, 0.0], [-2.32, 2.32, 0.0], [-6.959, 6.959, 0.0], [-6.959, 11.598, 0.0], [-2.32, 9.278, 1.64], [2.32, 4.639, 1.64], [-2.32, 4.639, 1.64], [-6.959, 9.278, 1.64], [-11.598, 9.278, 1.64], [0.0, 4.639, 3.28], [-9.278, 9.278, 3.28], [0.0, 0.0, 3.28], [-4.639, 4.639, 3.28], [-4.639, 9.278, 3.28], [0.0, 6.959, 4.92], [-9.278, 11.598, 4.92], [0.0, 2.32, 4.92], [-4.639, 6.959, 4.92], [-9.278, 6.959, 4.92], [2.322, 2.296, 6.565], [-6.94, 6.869, 6.587], [-6.945, 11.629, 6.553], [-2.301, 2.216, 6.552], [-2.311, 7.162, 6.517], [-11.99, 9.28, 8.115], [-2.384, 4.675, 7.992], [-2.646, 9.293, 8.279], [-6.732, 9.25, 8.28], [2.418, 4.613, 8.367], [-9.388, 9.244, 8.836], [-4.798, 4.744, 9.392], [-0.113, 4.808, 9.553], [3.076, 4.335, 11.223], [-6.363, 9.137, 11.215], [-0.143, 7.202, 11.394], [-8.495, 6.6, 11.417], [-4.022, 6.613, 11.463], [0.052, 2.602, 11.468], [-7.37, 12.336, 11.543], [-9.893, 10.23, 11.548], [-8.265, 8.598, 13.568], [-5.919, 10.936, 13.564], [-2.052, 7.027, 13.592], [-4.369, 4.725, 13.601], [-9.0, 11.707, 13.632], [-11.341, 9.331, 13.64], [1.807, 3.188, 13.665], [-1.221, 3.892, 13.672], [-0.527, 0.875, 13.687], [1.058, 6.253, 13.662], [-5.16, 7.82, 13.656], [-7.505, 5.54, 13.659], [-6.167, 4.19, 14.544], [-3.065, 3.42, 14.584], [-7.731, 10.401, 14.597], [-10.042, 8.077, 14.607], [-0.753, 5.738, 14.597], [-6.96, 7.305, 14.61], [-4.626, 9.621, 14.609], [-10.84, 11.184, 14.66], [2.343, 4.966, 14.659], [-13.155, 8.875, 14.665], [-3.861, 6.52, 14.659], [0.018, 2.659, 14.718], [-2.58, 5.246, 15.896], [-6.453, 9.126, 15.892], [-0.253, 7.558, 15.894], [-9.529, 9.884, 15.913], [-3.347, 8.318, 15.895], [-5.656, 6.012, 15.899], [-8.772, 6.802, 15.902], [-7.208, 12.192, 15.918], [3.614, 3.688, 15.931], [1.301, 1.375, 15.933], [0.528, 4.465, 15.946], [-1.796, 2.142, 15.952], [-11.333, 9.365, 17.196], [-8.25, 8.6, 17.172], [-9.017, 11.685, 17.194], [-5.93, 10.917, 17.171], [-7.473, 5.502, 17.166], [-4.386, 4.726, 17.172], [-1.295, 3.961, 17.195], [-5.159, 7.826, 17.173], [-2.062, 7.053, 17.168], [1.029, 6.278, 17.19], [-0.513, 0.862, 17.22], [1.806, 3.182, 17.223], [-10.044, 8.074, 18.206], [-6.951, 7.301, 18.189], [-7.723, 10.392, 18.204], [-4.634, 9.62, 18.187], [-6.185, 4.212, 18.19], [-3.091, 3.441, 18.201], [0.002, 2.668, 18.233], [-3.864, 6.531, 18.192], [-0.772, 5.758, 18.198], [2.319, 4.988, 18.232], [-13.134, 8.845, 18.221], [-10.814, 11.163, 18.222], [-7.198, 12.186, 20.475], [-8.753, 6.78, 20.464], [-9.516, 9.868, 20.476], [-6.429, 9.104, 20.465], [-3.353, 8.344, 20.452], [-0.248, 7.542, 20.453], [-1.79, 2.142, 20.472], [-5.679, 6.02, 20.453], [-2.563, 5.236, 20.456], [0.518, 4.464, 20.47], [3.628, 3.68, 20.475], [1.31, 1.362, 20.477], [-10.049, 8.081, 22.74], [-6.962, 7.31, 22.728], [-7.727, 10.402, 22.739], [-4.64, 9.63, 22.725], [-6.183, 4.207, 22.701], [-3.087, 3.43, 22.708], [0.009, 2.659, 22.731], [-3.864, 6.527, 22.708], [-0.767, 5.746, 22.711], [2.329, 4.972, 22.723], [-13.133, 8.848, 22.733], [-10.818, 11.165, 22.737], [-11.338, 9.365, 23.762], [-8.249, 8.602, 23.764], [-9.015, 11.69, 23.763], [-5.927, 10.923, 23.766], [-7.482, 5.509, 23.736], [-4.38, 4.727, 23.717], [-1.288, 3.95, 23.746], [-5.157, 7.826, 23.743], [-2.069, 7.042, 23.719], [1.033, 6.267, 23.734], [-0.515, 0.859, 23.747], [1.804, 3.183, 23.744]]}}], "notes_on_the_results": {"notes": ["in cell 1 the two interfaces together are rich in the semiconductor's anions, as the search could choose among a face's endings and add atoms; a real contact with fewer to draw on could have another barrier", "a negative interface energy may mean that the two crystals gain by reacting, or may come from where a free chemical potential was put in its range. The barrier is that of the arrangements found, and another search could give a different one", "the search could add or remove atoms at the chemical potentials given, as if from a reservoir, and the interface energy includes what that gained; had the two crystals been their only source, with pure elements left over, the same cells would give 1.00 J/m², or less if those elements reacted in turn", "the calculated gap is 0.2 to 0.4 eV narrower than the measured one"]}, "run_times": ["structure search with the learned potential PET-MAD (208 atoms): 2,133 s on 16 vCPUs (AMD EPYC).", "r²SCAN relaxation in our DFT code (208 atoms): 808 s on 60 vCPUs (Intel Xeon).", "r²SCAN single point in our DFT code (208 atoms): 1,078 s on 60 vCPUs (Intel Xeon)."]}